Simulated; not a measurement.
{"formula": "SrCuScTeS2", "space_group": "Cmcm", "property": "infrared spectrum", "method": {"name": "r²SCAN, from the harmonic vibrations at Γ and the Born charges", "program": "dft", "known_error": "In our tests of r²SCAN on 200 measured infrared and Raman lines of 41 crystals, half of the frequencies were within 1.6% and nine in ten within 7%, soft ones worst, but no intensity was compared with a measurement."}, "notes": ["By symmetry, the optical modes are 5Ag + 4B1g + B2g + 5B3g, seen in Raman spectra alone; 6B1u + 6B2u + 4B3u, seen in infrared spectra alone; and 2Au, seen in neither.", "Only a few kinds of bond are examined in naming a mode's motion, so it may also stretch others.", "The lines are at their harmonic, transverse frequencies. Stability away from Γ wasn't calculated. Intensities are areas, averaged over directions and for a mole of the formula as it's written. A relative one has the largest as 100, and is null where symmetry forbids the line. Brackets give the direction of the field that is absorbed. Only the main shares of the kinetic energy are given.", "The values leave out spin–orbit coupling.", "The remaining notes are on the crystal's structure and ground state.", "r²SCAN puts Cu's and Ag's filled d levels too high, so such a compound's gap is typically 0.6 to 1.1 eV too narrow, and can close."], "structure": {"cell": {"a": 3.921, "b": 13.939, "c": 10.528}, "sites": [["Sr", "4c", 0, 0.2112, 0.25], ["Cu", "4c", 0, 0.5208, 0.25], ["Sc", "4a", 0, 0, 0], ["Te", "4c", 0, 0.9012, 0.25], ["S", "8f", 0, 0.3853, 0.5715]], "relaxed_in": "r²SCAN", "starting_structure": "a calculated one from the Open Quantum Materials Database"}, "values": {"infrared_active_lines": 16, "strongest_line_cm-1": 186, "its_intensity_km_per_mol": 1100, "total_intensity_km_per_mol": 2670, "highest_polar_longitudinal_frequency_cm-1": 322, "lines": [{"frequency_cm-1": 44, "symmetry": "B1u (∥ c)", "relative_intensity": 1, "raman_active": false, "kinetic_energy": "Sr 48%, Te 20%, Sc 15%"}, {"frequency_cm-1": 52, "symmetry": "B1g", "relative_intensity": null, "raman_active": true, "kinetic_energy": "Te 46%, Cu 34%, Sr 18%"}, {"frequency_cm-1": 62, "symmetry": "Ag", "relative_intensity": null, "raman_active": true, "kinetic_energy": "Te 41%, Cu 29%, Sr 23%"}, {"frequency_cm-1": 77, "symmetry": "B3g", "relative_intensity": null, "raman_active": true, "kinetic_energy": "Sr 45%, Cu 34%, S 18%"}, {"frequency_cm-1": 79, "symmetry": "B3u (∥ a)", "relative_intensity": 2, "raman_active": false, "kinetic_energy": "Cu 34%, Sc 27%, S 16%"}, {"frequency_cm-1": 90, "symmetry": "Au", "relative_intensity": null, "raman_active": false, "kinetic_energy": "Sc 70%, S 30%"}, {"frequency_cm-1": 91, "symmetry": "B1u (∥ c)", "relative_intensity": 1, "raman_active": false, "kinetic_energy": "Cu 56%, Te 28%"}, {"frequency_cm-1": 101, "symmetry": "B3g", "relative_intensity": null, "raman_active": true, "kinetic_energy": "Sr 45%, Cu 29%, Te 21%"}, {"frequency_cm-1": 102, "symmetry": "B1g", "relative_intensity": null, "raman_active": true, "kinetic_energy": "Sr 74%"}, {"frequency_cm-1": 110, "symmetry": "B3g", "relative_intensity": null, "raman_active": true, "kinetic_energy": "Te 76%, Cu 16%"}, {"frequency_cm-1": 113, "symmetry": "B3u (∥ a)", "relative_intensity": 0, "raman_active": false, "kinetic_energy": "Sr 63%, Sc 31%"}, {"frequency_cm-1": 120, "symmetry": "B2u (∥ b)", "relative_intensity": 9, "raman_active": false, "kinetic_energy": "Sr 49%, Cu 22%"}, {"frequency_cm-1": 127, "symmetry": "Ag", "relative_intensity": null, "raman_active": true, "kinetic_energy": "Sr 75%"}, {"frequency_cm-1": 144, "symmetry": "B1u (∥ c)", "relative_intensity": 32, "raman_active": false, "kinetic_energy": "Sc 38%, S 35%, Sr 20%"}, {"frequency_cm-1": 152, "symmetry": "B2u (∥ b)", "relative_intensity": 10, "raman_active": false, "kinetic_energy": "Cu 27%, Sr 24%, Sc 23%"}, {"frequency_cm-1": 160, "symmetry": "B1g", "relative_intensity": null, "raman_active": true, "kinetic_energy": "Cu 52%, Te 46%", "motion": "stretches Cu–Te"}, {"frequency_cm-1": 161, "symmetry": "B1u (∥ c)", "relative_intensity": 22, "raman_active": false, "kinetic_energy": "Sc 65%, S 15%"}, {"frequency_cm-1": 162, "symmetry": "B3u (∥ a)", "relative_intensity": 7, "raman_active": false, "kinetic_energy": "Cu 49%, Te 46%", "motion": "stretches Cu–Te"}, {"frequency_cm-1": 168, "symmetry": "Ag", "relative_intensity": null, "raman_active": true, "kinetic_energy": "Te 49%, Cu 48%", "motion": "stretches Cu–Te"}, {"frequency_cm-1": 168, "symmetry": "B2u (∥ b)", "relative_intensity": 2, "raman_active": false, "kinetic_energy": "Te 41%, Cu 23%, S 23%"}, {"frequency_cm-1": 181, "symmetry": "Au", "relative_intensity": null, "raman_active": false, "kinetic_energy": "S 70%, Sc 30%", "motion": "turns CuS₂ groups"}, {"frequency_cm-1": 186, "symmetry": "B3u (∥ a)", "relative_intensity": 100, "raman_active": false, "kinetic_energy": "S 66%, Sc 26%", "motion": "stretches Sc–S"}, {"frequency_cm-1": 194, "symmetry": "B2g", "relative_intensity": null, "raman_active": true, "kinetic_energy": "S 100%", "motion": "turns CuS₂ groups"}, {"frequency_cm-1": 199, "symmetry": "B1g", "relative_intensity": null, "raman_active": true, "kinetic_energy": "S 92%", "motion": "stretches Sc–S"}, {"frequency_cm-1": 206, "symmetry": "B2u (∥ b)", "relative_intensity": 5, "raman_active": false, "kinetic_energy": "Sc 79%"}, {"frequency_cm-1": 245, "symmetry": "B1u (∥ c)", "relative_intensity": 33, "raman_active": false, "kinetic_energy": "S 46%, Sc 46%", "motion": "stretches Sc–S"}, {"frequency_cm-1": 256, "symmetry": "B3g", "relative_intensity": null, "raman_active": true, "kinetic_energy": "S 92%", "motion": "turns CuS₂ groups"}, {"frequency_cm-1": 267, "symmetry": "Ag", "relative_intensity": null, "raman_active": true, "kinetic_energy": "S 93%"}, {"frequency_cm-1": 271, "symmetry": "B3g", "relative_intensity": null, "raman_active": true, "kinetic_energy": "S 81%, Cu 18%", "motion": "stretches Cu–S antisymmetrically"}, {"frequency_cm-1": 275, "symmetry": "B1u (∥ c)", "relative_intensity": 0, "raman_active": false, "kinetic_energy": "S 61%, Sc 22%, Cu 16%", "motion": "stretches Cu–S antisymmetrically"}, {"frequency_cm-1": 283, "symmetry": "Ag", "relative_intensity": null, "raman_active": true, "kinetic_energy": "S 93%"}, {"frequency_cm-1": 286, "symmetry": "B2u (∥ b)", "relative_intensity": 12, "raman_active": false, "kinetic_energy": "S 60%, Sc 29%", "motion": "stretches Cu–S symmetrically"}, {"frequency_cm-1": 306, "symmetry": "B2u (∥ b)", "relative_intensity": 6, "raman_active": false, "kinetic_energy": "S 56%, Sc 42%", "motion": "stretches Sc–S"}]}, "ground_state": {"method": "r²SCAN", "program": "dft", "energy_above_hull_meV_per_atom": 94, "magnetic_order": "none"}, "notes_on_the_results": {"notes": ["The Born charges, as means over directions and each element's atoms, are 2.82 for Sr, 0.22 for Cu, 3.88 for Sc, −2.07 for Te and −2.42 for S. A line's dipole needn't follow from the mean Born charges, since their principal values run from 2.08 to 3.65 for Sr, from 1.74 to 5.14 for Sc, from −2.96 to −1.42 for Te and from −3.17 to −1.56 for S."]}, "run_times": {"this_property": ["r²SCAN DFPT Γ-point phonons, permittivity and Born charges with their ground state (12 atoms, 144 k-points, further k-points of its own for the field's response): 1.7 min on 16 vCPUs (AMD EPYC)."]}}